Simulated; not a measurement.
{"material": "Ni₂In on Ge(111)", "family": "metallic compounds on silicon and germanium", "design": {"semiconductor": "Ge", "face": "(111)", "contact": "Ni2In"}, "name": "Ni₂In on Ge(111)", "semiconductor": "Ge", "semiconductor_face": "(111)", "contact": "Ni2In", "contact_structure": "relaxed from COD 7063465", "contact_space_group": "P6_3/mmc", "spin": "none, so any magnetic order is left out", "terminating_element": null, "segregated_element": null, "method": "Periodic cells of alternating semiconductor and contact, each with two interfaces and its own orientation of the contact, which takes the strain. The learned potential PET-MAD chose each cell's endings and arrangement. Our DFT code then relaxed all but the semiconductor's middle in r²SCAN (PAW, 480 eV). A barrier joins r²SCAN's Fermi level to the bulk's HSE06 band edges through the electrostatic potential in that middle, with spin–orbit coupling in the valence edge. It and the interface energy are means of the cell's two interfaces. The interface energy is against the bulk semiconductor and a bulk supercell of the strained contact that is free to distort, at the chemical potentials given, which are in the middle of any range that is left free, and against the pure element for any added atoms. That supercell has the area in which the cell was searched, and is at least 8 Å thick. The interface energy with no reservoir has each cell at the potentials that favour it least, of those that the two crystals allow. A relaxation has settled once its forces are under 0.12 eV/Å and the next step promises under 0.03 eV, or once they are under 0.35 eV/Å and two steps have gained under 0.03 eV.", "check_against_measurements": {"summary": "This method failed its comparison with measurements on such contacts. Against published barriers of 12 compound contacts on Si and Ge, half of them sputtered nitrides and most with one reading, it was 0.30 eV off (root mean square). The difference between two contacts was 0.36 eV off, which is worse than the 0.26 eV of predicting none, and had the right sign in only 7 of 18 pairs that differ by 0.2 eV or more. Three of the nitrides, including the worst miss, had an amorphous layer at the interface, which the calculation lacks, but it fails without them too. SiGe and interface energies are unchecked. So these values are this method's, and aren't known to be a real contact's.", "properties": {}}, "known_limit": "In the comparison with measurements, six of the seven contacts on Ge whose electron barriers were calculated under 0.35 eV measure 0.49 to 0.60 eV. So a low calculated electron barrier on Ge, or a high one for holes, is probably not a real contact's.", "notes": ["every interface is clean and at 0 K; the search lets the outer 3 to 4 Å of each crystal mix, which for a reactive metal can take up most or all of the contact, as that may be only 11 Å thick", "the search is short and can miss the lowest arrangement, and the barriers have no image lowering or band bending", "the k-mesh is shifted to leave out the zone's centre, so states at a band's very edge aren't sampled; a negative barrier means that the Fermi level lies in the band, and its size is rough", "VASP supplied the band edges' small steps from the k-mesh to the true extrema, and the spin–orbit shift"], "caution": "Some of these results are doubtful; see the notes after them.", "electron_barrier_eV": 0.55, "hole_barrier_eV": 0.1, "hse06_band_gap_eV": 0.65, "interface_energy_J_per_m2": -0.45, "interface_energy_with_no_reservoir_J_per_m2": -0.45, "values_are": "means over the cells", "cells_without_a_result": 0, "barrier_standard_error_eV": 0.19, "barrier_standard_error_is": "from the difference between a cell's two interfaces", "chemical_potentials_against_the_elements_eV": {"Ge": 0.0, "Ni": -0.01, "In": -0.02}, "cells": [{"contact_face": "(0001)", "contact_strains_percent": [-5.9, -5.9], "area_angstrom2": 41.8, "formula": "Ge44In18Ni36", "electron_barrier_eV": 0.55, "hole_barrier_eV": 0.1, "interface_energy_J_per_m2": -0.45, "rough_electron_barriers_at_the_semiconductors_upper_and_lower_faces_from_the_field_in_its_middle_eV": [0.36, 0.75], "depth_of_the_deepest_atom_whose_bonding_differs_from_the_bulks_angstrom": 4.1, "k_mesh": [4, 4, 1], "largest_force_eV_per_angstrom": 0.083, "relaxation_settled": true, "thickest_mixed_layer_angstrom": 4.1, "contact_atoms": 54, "contact_atoms_over_3.6_angstrom_from_the_semiconductors": 27, "structure_from_the_learned_potential": {"lattice_angstrom": [[0.0, 6.951, 0.0], [-6.02, -3.476, 0.0], [-0.197, -2.5, 40.618]], "species": ["In", "In", "In", "Ni", "Ni", "Ni", "Ge", "In", "In", "Ni", "Ni", "Ni", "Ni", "In", "Ge", "Ge", "Ni", "Ni", "Ni", "Ge", "Ge", "Ge", "Ge", "Ge", "Ge", "Ge", "Ge", "Ge", "Ge", "Ge", "Ge", "Ge", "Ge", "Ge", "Ge", "Ge", "Ge", "Ge", "Ge", "Ge", "Ge", "Ge", "Ge", "Ge", "Ge", "Ge", "Ge", "Ge", "Ge", "Ge", "Ge", "Ge", "Ge", "Ge", "Ge", "Ge", "Ge", "Ge", "Ni", "Ni", "In", "Ni", "Ge", "Ni", "Ge", "Ni", "Ni", "In", "In", "Ni", "Ni", "Ni", "In", "In", "In", "Ni", "Ni", "Ni", "Ni", "Ni", "In", "In", "In", "Ni", "Ni", "Ni", "Ni", "Ni", "Ni", "Ni", "Ni", "Ni", "In", "In", "In", "Ni", "Ni", "Ni"], "cartesian_positions_angstrom": [[-4.14, -1.967, -17.368], [-1.61, 1.163, -17.374], [-6.25, 1.019, -17.35], [-3.85, 0.188, -16.115], [0.122, -0.077, -16.032], [-2.214, 3.485, -16.13], [-1.799, 5.69, -15.075], [-6.043, -0.789, -14.856], [-4.041, 2.295, -14.63], [-1.898, 1.025, -14.781], [-3.911, 4.788, -14.765], [-5.987, -3.316, -13.565], [-3.805, -0.051, -13.534], [-6.07, 1.17, -12.562], [-4.031, 4.662, -12.4], [-1.972, 1.168, -12.4], [-2.086, 3.442, -11.15], [-6.035, -3.398, -11.09], [-3.979, -0.03, -11.074], [-1.988, 5.768, -10.778], [-6.047, -1.097, -10.764], [-4.054, 2.306, -10.792], [-2.007, 3.474, -8.724], [-6.013, 3.485, -8.71], [-3.998, -0.002, -8.7], [-6.016, 1.159, -7.787], [-1.996, 1.163, -7.777], [-4.005, 4.636, -7.777], [-2.007, 1.158, -5.325], [-4.013, -2.317, -5.325], [0.0, 4.634, -5.325], [0.0, 2.317, -4.506], [-2.007, 5.793, -4.506], [-4.013, 2.317, -4.506], [0.0, 2.317, -2.048], [-2.007, -1.158, -2.048], [-4.013, 2.317, -2.048], [-4.013, 0.0, -1.229], [0.0, 6.951, -1.229], [-2.007, 3.476, -1.229], [-4.013, 0.0, 1.229], [0.0, 0.0, 1.229], [-2.007, 3.476, 1.229], [-2.007, 1.158, 2.048], [-4.013, 4.634, 2.048], [0.0, 4.634, 2.048], [-2.007, 1.158, 4.506], [-4.013, -2.317, 4.506], [0.0, 4.634, 4.506], [0.0, 2.317, 5.325], [-2.007, 5.793, 5.325], [-4.013, 2.317, 5.325], [-1.96, -1.13, 7.77], [-0.066, 2.354, 7.782], [-3.995, 2.351, 7.82], [-5.999, -3.429, 8.666], [-4.04, 0.002, 8.635], [-2.017, 3.525, 8.801], [-2.609, -1.208, 10.141], [-5.54, -1.11, 10.252], [-2.445, 1.198, 10.874], [-0.112, 6.819, 10.943], [-5.664, 1.088, 11.198], [-1.77, 3.58, 11.148], [-4.029, 4.359, 11.399], [-4.108, -0.266, 12.33], [-4.142, 2.322, 12.487], [-1.753, 5.776, 12.808], [-0.34, 1.795, 12.826], [-5.986, 0.702, 13.652], [-3.945, 4.625, 13.802], [-2.571, 1.054, 13.946], [-5.103, 2.656, 14.912], [-2.072, 3.355, 15.076], [-4.238, -0.277, 15.348], [-1.687, 6.03, 15.361], [-0.212, 1.487, 15.356], [-4.046, 4.326, 16.568], [-0.282, 4.429, 16.587], [-2.205, 1.139, 16.585], [-4.256, 1.868, 17.965], [0.14, 2.244, 17.93], [-2.418, 5.825, 17.945], [-2.164, 3.298, 17.821], [-4.184, -0.159, 19.644], [-0.194, 6.791, 17.28], [-4.13, 4.303, 19.185], [-0.347, 4.496, 19.178], [-2.059, 1.131, 19.167], [-4.184, 1.899, 20.647], [0.044, 2.276, 20.615], [-2.404, 5.753, 20.63], [-2.184, 3.311, 20.611], [-4.171, -0.165, 22.446], [-0.174, 6.777, 20.34], [-4.238, 4.419, 21.693], [-0.2, 4.514, 21.7], [-2.092, 0.988, 21.683]]}, "structure_relaxed_in_r2scan": {"lattice_angstrom": [[0.0, 6.951, 0.0], [-6.02, -3.476, 0.0], [-0.202, -2.495, 40.625]], "species": ["In", "In", "In", "Ni", "Ni", "Ni", "Ge", "In", "In", "Ni", "Ni", "Ni", "Ni", "In", "Ge", "Ge", "Ni", "Ni", "Ni", "Ge", "Ge", "Ge", "Ge", "Ge", "Ge", "Ge", "Ge", "Ge", "Ge", "Ge", "Ge", "Ge", "Ge", "Ge", "Ge", "Ge", "Ge", "Ge", "Ge", "Ge", "Ge", "Ge", "Ge", "Ge", "Ge", "Ge", "Ge", "Ge", "Ge", "Ge", "Ge", "Ge", "Ge", "Ge", "Ge", "Ge", "Ge", "Ge", "Ni", "Ni", "In", "Ni", "Ge", "Ni", "Ge", "Ni", "Ni", "In", "In", "Ni", "Ni", "Ni", "In", "In", "In", "Ni", "Ni", "Ni", "Ni", "Ni", "In", "In", "In", "Ni", "Ni", "Ni", "Ni", "Ni", "Ni", "Ni", "Ni", "Ni", "In", "In", "In", "Ni", "Ni", "Ni"], "cartesian_positions_angstrom": [[-4.16, -1.979, -17.388], [-1.61, 1.16, -17.379], [-6.224, 1.013, -17.358], [-3.862, 0.191, -16.14], [0.119, -0.089, -16.031], [-2.203, 3.504, -16.152], [-1.81, 5.668, -15.15], [-6.053, -0.78, -14.869], [-4.02, 2.293, -14.681], [-1.877, 0.978, -14.801], [-3.91, 4.798, -14.792], [-5.945, -3.288, -13.528], [-3.843, -0.02, -13.491], [-6.105, 1.178, -12.622], [-4.003, 4.677, -12.458], [-1.963, 1.19, -12.466], [-2.084, 3.439, -11.134], [-6.022, -3.411, -11.027], [-3.99, -0.045, -11.015], [-1.994, 5.775, -10.803], [-6.049, -1.114, -10.803], [-4.049, 2.292, -10.852], [-2.032, 3.487, -8.718], [-6.034, 3.494, -8.673], [-4.022, 0.003, -8.669], [-6.038, 1.162, -7.782], [-2.014, 1.173, -7.772], [-4.017, 4.637, -7.767], [-2.007, 1.158, -5.325], [-4.013, -2.317, -5.325], [0.0, 4.634, -5.325], [0.0, 2.317, -4.506], [-2.007, 5.793, -4.506], [-4.013, 2.317, -4.506], [0.0, 2.317, -2.048], [-2.007, -1.158, -2.048], [-4.013, 2.317, -2.048], [-4.013, 0.0, -1.229], [0.0, 6.951, -1.229], [-2.007, 3.476, -1.229], [-4.013, 0.0, 1.229], [0.0, 0.0, 1.229], [-2.007, 3.476, 1.229], [-2.007, 1.158, 2.048], [-4.013, 4.634, 2.048], [0.0, 4.634, 2.048], [-2.007, 1.158, 4.506], [-4.013, -2.317, 4.506], [0.0, 4.634, 4.506], [0.0, 2.317, 5.325], [-2.007, 5.793, 5.325], [-4.013, 2.317, 5.325], [-1.943, -1.155, 7.759], [-0.076, 2.322, 7.776], [-3.992, 2.343, 7.82], [-5.993, -3.46, 8.668], [-4.016, -0.023, 8.601], [-2.0, 3.51, 8.791], [-2.62, -1.196, 10.141], [-5.528, -1.082, 10.237], [-2.449, 1.203, 10.894], [-0.103, 6.84, 10.945], [-5.671, 1.102, 11.216], [-1.755, 3.582, 11.124], [-4.011, 4.381, 11.416], [-4.118, -0.262, 12.305], [-4.17, 2.355, 12.475], [-1.742, 5.778, 12.798], [-0.324, 1.778, 12.827], [-5.999, 0.668, 13.688], [-3.924, 4.656, 13.833], [-2.586, 1.067, 13.92], [-5.139, 2.684, 14.883], [-2.091, 3.341, 15.079], [-4.221, -0.253, 15.349], [-1.695, 5.993, 15.358], [-0.218, 1.54, 15.374], [-4.05, 4.335, 16.553], [-0.25, 4.409, 16.561], [-2.217, 1.108, 16.579], [-4.261, 1.882, 17.945], [0.137, 2.234, 17.936], [-2.392, 5.802, 17.939], [-2.162, 3.283, 17.808], [-4.176, -0.161, 19.605], [-0.199, 6.802, 17.25], [-4.119, 4.292, 19.171], [-0.329, 4.49, 19.179], [-2.057, 1.126, 19.156], [-4.181, 1.894, 20.625], [0.051, 2.283, 20.606], [-2.395, 5.747, 20.603], [-2.178, 3.306, 20.613], [-4.159, -0.17, 22.402], [-0.169, 6.783, 20.349], [-4.229, 4.405, 21.686], [-0.202, 4.521, 21.704], [-2.075, 0.997, 21.685]]}}], "notes_on_the_results": {"notes": ["at this strain the contact's ideal crystal is unstable, and distorts in the cell as it does in the bulk; the interface energy is rough, since a thin film needn't distort just as that bulk does, and each 0.03 eV an atom between them is worth about 0.3 J/m², or 31% of a typical 1 J/m²", "at hole barriers under 0.02 eV the Fermi level is inside r²SCAN's own valence band, whose holes may hold the barrier up", "in its cell the two crystals have mixed, so the interface isn't abrupt: the barrier there is that of the mixed layer found, and not of the contact's own crystal and face, and the interface energy includes the heat of that reaction, as far as this thin cell and short search let it go"]}, "run_times": ["structure search with the learned potential PET-MAD, 2 runs (98 to 227 atoms): 516 to 1,161 s each on 16 vCPUs (AMD EPYC).", "r²SCAN relaxation in our DFT code (98 atoms): 94 s on 16 vCPUs (AMD EPYC).", "r²SCAN single point in our DFT code (98 atoms): 377 s on 16 vCPUs (AMD EPYC).", "relaxation of the strained bulk contact with the learned potential PET-MAD (6 atoms): 10 s on 4 vCPUs (AMD EPYC).", "relaxations of a shaken bulk supercell with the learned potential PET-MAD (36 atoms): 52 s on 16 vCPUs (AMD EPYC).", "r²SCAN relaxation of a bulk supercell of the contact in our DFT code (36 atoms): 66 s on 16 vCPUs (Intel Xeon).", "r²SCAN single point of a bulk supercell of the contact in our DFT code, 2 runs (36 atoms): 26 to 97 s each on 16 vCPUs (Intel Xeon).", "r²SCAN single points of the bulk references in our DFT code (6 atoms): 6 s on 16 vCPUs (Intel Xeon)."]}